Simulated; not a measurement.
{"step": "C6H6* → CHCHCHCHCHCH*", "abbreviations": {"C6H6": "benzene, C6H6"}, "face": "Rh(100)", "about": "Part of a network of reactions for the thermal atomic layer deposition of Rh on itself. The slab was cut from the crystal at rev-vdW-DF2's lattice (a = 3.811 Å), and is 7.6 Å thick, with its lowest 60% of atoms held. In rev-vdW-DF2 its surface energy is 14% above that of the lowest face that was tried, (111). In rev-vdW-DF2's tests of this slab with Cl, CO and an adatom, a finer k-mesh than the energies' moved an energy of adsorption by up to 0.01 eV (0.6%), a wider cell (where the site was the same) by 0.007 eV (0.4%), and more held layers by 0.02 eV (1.1%), where the percentages are of those energies' mean size.", "method": "Plane-wave PAW DFT in our DFT code. rev-vdW-DF2 made the structures and vibrations, from starts that learned potentials proposed, and r²SCAN+rVV10, optB88-vdW and RPBE are single points on those structures. optB88-vdW is close kin to rev-vdW-DF2, so their agreement shows little, and RPBE has no dispersion, so it binds large fragments too weakly. A star marks what is adsorbed. Each fragment is alone in its cell on a clean face, where a film that grows is crowded and rough. Energies are electronic, with no zero-point energy unless they say so. The slab is Rh80, with its lowest 48 atoms held, in a cell of 1.16 nm² by 22.5 Å, with a dipole correction. Its k-mesh is 2×2 shifted for structures and 3×3 for energies, which are extrapolated from a Gaussian smearing of 0.2 eV. Each energy had a search for lower electronic states. rev-vdW-DF2's also tested for a magnet, and the other methods have spin only where it found one. Wavenumbers are with the slab held still, so by the reduced mass the stretch of a bond to one of its atoms is too low, by up to about half where that atom is much the lighter. Reactants and products are each at their lowest found, and apart, from runs that aren't among those timed here. Free molecules and solids were relaxed in rev-vdW-DF2 too, in cells and meshes of their own, and each method has one cutoff for them and the slab. Atoms count as bonded within 1.22 times the sum of their covalent radii plus 0.1 Å, and hollows of different stacking aren't told apart.", "search": "The learned potential PET-MAD began 18 scans and 40 guesses with the bonds half made, and refined the lowest, which it also tried at 24 other places. Another learned potential climbed from 32 copies of the lowest tops. DFT tried 2 of the lowest paths, and a lower one may exist. Moves between sites and conformers are taken to be faster than the step. One calculator jumped between all these structures, which is the likely cause of any warning on its trajectory's energy.", "known_errors": ["Against 15 barriers of small molecules on Ru, Rh, Ir and NiAl, derived from measurements (three are those of functionals that match molecular beams, one of them RPBE), the mean absolute error was 0.41 eV (46% of the mean size) in rev-vdW-DF2, 0.50 (55%) in r²SCAN+rVV10, 0.35 (39%) in optB88-vdW and 0.16 (18%) in RPBE. On average rev-vdW-DF2 put the 7 from the gas 0.56 eV (77%) too low, the 5 splittings on the surface 0.29 eV (31%) too low and the 3 recombinations 0.28 eV (22%) too high. In rev-vdW-DF2, 29 differences between them of over 0.2 eV (0.87 on average) were 58% off, and 86% had the right sign. So rev-vdW-DF2 missed our pass mark (0.2 eV and 25%, with differences under 50% off and 85% right in sign). RPBE met it. Trends between faces are barely tested. No measured case had a halogen, a precursor or a large ligand, or was on Mo or a silicide.", "A random 162 steps were searched again on PET-MAD alone, about three times as hard and from another seed. In rev-vdW-DF2 its top was over 0.1 eV lower (about 14% of a typical barrier) in 24, and that much higher in 11. Only 10 of the lower ones were converged saddles that lead to the products, and those were at most 0.5 eV lower.", "As a test of the program alone, VASP made r²SCAN+rVV10 single points on the same structures for 1099 steps of smaller fragments without spin. Its barriers differed from our DFT code's by a mean 0.004 eV (0.6% of their mean size), and by at most 0.03."], "outcome": "The top is a saddle that was converged on DFT's forces, with a negative curvature along its mode. DFT relaxations from its two sides gave the structures before and after it. Those could stop at 0.05 eV/Å, so either may be a shelf and no true minimum.", "top_above_the_reactants_eV": {"rev-vdW-DF2": 1.6, "r²SCAN+rVV10": 1.61, "optB88-vdW": 1.64, "RPBE": 1.63, "range": "0.04 eV, 2% of their mean size (0.04 eV without RPBE)"}, "top_above_the_free_molecule_eV": {"rev-vdW-DF2": -1.32, "r²SCAN+rVV10": -1.75, "optB88-vdW": -1.12, "RPBE": 0.42, "range": "2.17 eV, 188% of their mean size (0.63 eV without RPBE)", "signs": "differ, but only by RPBE's"}, "reaction_energy_eV": {"rev-vdW-DF2": 0.79, "r²SCAN+rVV10": 0.73, "optB88-vdW": 0.82, "RPBE": 0.85, "range": "0.12 eV, 15% of their mean size (0.09 eV without RPBE)", "signs": "agree"}, "rates": {"about": "By transition-state theory, at kT/h over the highest in free energy of the top and the two sides, with no tunnelling, diffusion or count of equivalent paths. Where two fragments meet, a constant is per site, and is to be multiplied by both coverages. The adsorbate's atoms vibrate harmonically on a rigid slab, with imaginary modes and those under 50 cm⁻¹ raised to that, which understates the entropy of what is loosely bound.", "°C": [200, 300, 400], "forward": {"rev-vdW-DF2_zero_point_change_to_the_top_eV": -0.09, "rev-vdW-DF2_prefactor_over_the_top_at_300_°C_per_s": "2.8e+12", "log10_rate_constant_per_s": {"rev-vdW-DF2": [-3.7, -0.8, 1.2], "r²SCAN+rVV10": [-3.8, -0.9, 1.1], "optB88-vdW": [-4.1, -1.2, 0.9], "RPBE": [-4.1, -1.1, 0.9], "range": [0.4, 0.4, 0.3], "range_without_RPBE": [0.4, 0.4, 0.3]}}, "backward": {"rev-vdW-DF2_zero_point_change_to_the_top_eV": 0.02, "rev-vdW-DF2_prefactor_over_the_top_at_300_°C_per_s": "8.5e+12", "log10_rate_constant_per_s": {"rev-vdW-DF2": [4.1, 5.6, 6.7], "r²SCAN+rVV10": [3.3, 5.0, 6.2], "optB88-vdW": [4.0, 5.6, 6.7], "RPBE": [4.4, 5.9, 6.9], "range": [1.1, 0.9, 0.7], "range_without_RPBE": [0.8, 0.6, 0.5]}}, "from_the_gas": {"about": "Of an ideal gas that is trapped at every collision, and then either leaves or takes this step, on 15 sites a nm².", "collisions_per_site_and_s_at_10_Pa": [9100.0, 8300.0, 7700.0], "log10_chance_per_collision": {"rev-vdW-DF2": [0.0, 0.0, 0.0], "r²SCAN+rVV10": [0.0, 0.0, 0.0], "optB88-vdW": [0.0, 0.0, 0.0], "RPBE": [-8.3, -7.5, -7.0], "range": [8.3, 7.5, 7.0], "range_without_RPBE": [0.0, 0.0, 0.0]}}}, "in_rev-vdW-DF2": {"apart": {"C6H6*": "C to 1 Rh (×6)", "CHCHCHCHCHCH*": "C to 2 Rh (×2); C to 1 Rh (×4)"}, "along_the_path": {"before": {"eV_against_the_top_on_the_structures_mesh": -1.56, "parting_C1–C11_Å": 1.43, "bonded": "C to 1 Rh (×6)"}, "top": {"eV_against_the_top_on_the_structures_mesh": 0.0, "parting_C1–C11_Å": 2.13, "bonded": "C to 2 Rh (×2); C to 1 Rh (×4)"}, "after": {"eV_against_the_top_on_the_structures_mesh": -0.3, "parting_C1–C11_Å": 2.76, "bonded": "C to 2 Rh (×2); C to 1 Rh (×4)"}}, "at_the_top": {"bonds_to_the_slab_Å": {"C1–Rh(s)": [2.06, 2.2], "C3–Rh(s)": [2.14], "C5–Rh(s)": [2.21], "C7–Rh(s)": [2.21], "C9–Rh(s)": [2.14], "C11–Rh(s)": [2.06, 2.2]}, "own_bonds_Å": {"C1–C3": 1.43, "C3–C5": 1.45, "C5–C7": 1.43, "C7–C9": 1.45, "C9–C11": 1.43}, "bader_charge_e": -0.35, "bader_charges_e": {"C1": -0.2, "C3": -0.06, "C5": -0.06, "C7": -0.06, "C9": -0.06, "C11": -0.2}, "work_function_eV": {"clean": 5.37, "with_it": 4.51}, "d_band_centre_of_the_bonded_atoms_when_clean_eV": -1.69, "largest_move_of_a_slab_atom_Å": 0.2, "wavenumbers_cm-1": "367i 98 144 192 321 345 389 427 456 459 535 562 749 766 795 808 861 868 883 927 956 1080 1125 1126 1199 1215 1345 1369 1402 1415 2974 2976 3005 3007 3045 3056", "structure_Å": "C1 0.00 0.00 1.75; H2 0.24 -0.94 2.26; C3 -1.21 0.62 2.18; H4 -1.86 0.00 2.82; C5 -1.53 2.03 2.16; H6 -2.52 2.30 2.55; C7 -0.53 3.04 2.15; H8 -0.79 4.02 2.55; C9 0.89 2.72 2.18; H10 1.50 3.37 2.82; C11 1.51 1.51 1.75; H12 2.45 1.27 2.26; Rh(s) -1.47 0.13 0.11; Rh(s) 1.33 0.18 0.19; Rh(s) -1.40 2.91 0.13; Rh(s) 1.38 2.97 0.11"}}, "notes": ["No barrier was sought between the gas and its adsorbed state."], "run_times": ["a search for a fragment's poses with the learned potential PET-MAD (92 atoms): 657 s on 16 vCPUs (Intel Xeon).", "a search for a step's saddles with the learned potential PET-MAD (92 atoms): 927 s on 16 vCPUs (AMD EPYC).", "rev-vdW-DF2 search for a saddle and its ends in our DFT code, with the learned potential PET-MAD choosing the steps (92 atoms): 720 s on 16 vCPUs (AMD EPYC).", "rev-vdW-DF2 relaxation of a slab in our DFT code (80 atoms): 67 s on 16 vCPUs (Intel Xeon).", "rev-vdW-DF2 single point on a slab in our DFT code, with a search for lower electronic states, 3 runs (80 to 92 atoms): 26 to 531 s each on 16 vCPUs (AMD EPYC).", "r²SCAN+rVV10 single point on a slab in our DFT code, with a search for lower electronic states, 2 runs (80 to 92 atoms): 309 to 330 s each on 16 vCPUs (Intel Xeon).", "optB88-vdW single point on a slab in our DFT code, with a search for lower electronic states, 2 runs (80 to 92 atoms): 82 to 98 s each on 16 vCPUs (AMD EPYC, Intel Xeon).", "RPBE single point on a slab in our DFT code, with a search for lower electronic states, 2 runs (80 to 92 atoms): 41 to 54 s each on 16 vCPUs (AMD EPYC, Intel Xeon).", "searches for saddles and their ends with a learned potential, and not DFT (92 atoms): 22 s on one shared H100.", "rev-vdW-DF2 force constants of an adsorbate by finite differences in our DFT code, 2 runs (92 atoms): 612 to 648 s each on 16 vCPUs (AMD EPYC)."]}